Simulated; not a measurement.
{"formula": "AgScSe2", "space_group": "P-3m1", "property": "elastic stiffness", "method": {"name": "r²SCAN, from the stresses under strains of about 1% with the atoms relaxed, at 0 K", "program": "dft", "known_error": "In our tests of r²SCAN on semiconductors and insulators without moments, the bulk modulus was typically 6% from the measured one (167 crystals), and the shear modulus 4%, mostly too high (57)."}, "notes": ["The constants are the independent ones, in Voigt's notation, with x along a and y in the plane of a and b.", "The first three moduli are a polycrystal's, as Hill's means of Reuss's and Voigt's bounds, and they give the sound speeds and the Debye temperature. The hydrostatic bulk modulus is a single crystal's, in the limit of zero pressure. The minimum conductivity is Cahill's estimate of what vibrations alone would carry in the same solid fully disordered, at high temperature, and isn't the crystal's.", "An elastically stable crystal can still have unstable vibrations.", "The remaining notes are on the crystal's structure and ground state.", "r²SCAN puts Cu's and Ag's filled d levels too high, so such a compound's gap is typically 0.6 to 1.1 eV too narrow, and can close."], "values": {"bulk_modulus_GPa": 68.6, "shear_modulus_GPa": 22.0, "young_modulus_GPa": 59.5, "poisson_ratio": 0.36, "elastically_stable": true, "elastic_constants_GPa": {"C11": 113, "C12": 48.8, "C13": 46.5, "C33": 108, "C44": 12.8, "C14": 3.2}, "density_g_per_cm3": 5.92, "hydrostatic_bulk_modulus_GPa": 68.6, "bulk_modulus_bounds_GPa": [68.6, 68.6], "shear_modulus_bounds_GPa": [19.6, 24.3], "universal_anisotropy_index": 1.2, "bulk_over_shear_modulus": 3.12, "young_moduli_along_x_y_z_GPa": [82.7, 82.7, 81.2], "linear_compressibilities_along_x_y_z_per_TPa": [4.67, 4.67, 5.24], "longitudinal_sound_speed_km_per_s": 4.06, "transverse_sound_speed_km_per_s": 1.93, "mean_sound_speed_km_per_s": 2.17, "debye_temperature_K": 231, "minimum_lattice_thermal_conductivity_W_per_m_K": 0.56}, "measured": ["Measured on AgScSe2 (orthorhombic, AgErSe2 type, P212121): density 5.33 g/cm³ (X-ray density)."], "structure": {"cell": {"a": 3.896, "c": 6.626}, "sites": [["Ag", "1a", 0, 0, 0], ["Sc", "1b", 0, 0, 0.5], ["Se", "2d", "1/3", "2/3", 0.2683]], "relaxed_in": "r²SCAN", "starting_structure": "a calculated one from the Materials Project"}, "ground_state": {"method": "r²SCAN", "program": "dft", "energy_above_hull_meV_per_atom": 0, "magnetic_order": "none"}, "run_times": {"this_property": ["r²SCAN relaxation in a fixed cell for the elastic constants, 5 runs (4 atoms, 243 k-points): from 14 s (1 step) to 31 s (4 steps) on 4 vCPUs (Intel Xeon), summing to 2.0 min."]}}